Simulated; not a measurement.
{"material": "amorphous TiO₂", "defect": "Ge in place of Ti", "method": "These results are calculated by density functional theory, in the hybrid HSE06 unless a key names another functional. The film is modelled by 6 periodic cells, with no surface, which were chosen from 8 for a low energy and a wide gap. First the learned potential PET-MAD-S 1.6 quenched them from the melt at about 50 K/ps, with springs to keep hot anions from pairing. r²SCAN then aged each by keeping whichever of over 100 local disturbances lowered it, and r²SCAN+rVV10 relaxed it to zero stress. Plain r²SCAN then relaxed its atoms once more. Each site is a random Ti atom of a cell. The film only relaxes about the defect, and isn't melted or annealed with it, so an impurity that was there during growth may be bonded otherwise. Our plane-wave PAW DFT code relaxed each charge at fixed volume and spin, first in r²SCAN (500 eV) from distorted starts and from the neighbouring charges' structures, and then in HSE06 (450 eV) from the best of those, at Γ. Spin–orbit coupling and zero-point motion are left out. Charged cells have Kumagai and Oba's correction, and vertical levels that of Gake et al., both in our own code, with the film's dielectric constants from perturbation theory in r²SCAN, at Γ in one to three of its cells.", "known_error": "In our tests, mostly on vacancies, H and main-group guests in oxides and nitrides, a site's thermodynamic level in HSE06 moved by 0.05 eV in VASP at the same structures (root mean square), by 0.2 in a cell four times as large, and by 0.2 with 60% more starts, which moved a mean of six sites by 0.1. Most hardly moved, and a few by 1 eV or more. Those starts moved HSE06's vertical levels by 0.4 eV, and formation energies in both HSE06 and r²SCAN by 0.2, apart from two sites in Si₃N₄. Where we compared them, HSE06's gaps of such cells lay from about 1.5 eV under measured ones (SiO₂ and AlN) to about 1 over (Nb₂O₅), so whether a level near an edge is in a real film's gap isn't settled.", "check_against_measurements": "In HSE06, eleven vertical levels in amorphous oxides were 0.9 eV from measured absorption, photoemission and detrapping energies (root mean square), which misses our bar of 0.6, though an absorption also has the attraction that these leave out. The error in a change was 1.2 eV, against 2.1 for predicting none. HSE06's thermodynamic levels in two silicate glasses failed against redox potentials in melts: under 80% of pairs were in order, and changes were worse than predicting none. A melt compensates each charge and these cells don't, and the errors follow the defect's charge, by about 1 eV for each unit.", "definitions": "A level is the Fermi level at which two relaxed charges are equal in energy, whatever barrier lies between them. A vertical level keeps the atoms of its first charge, and has no attraction between electron and hole. Each method's edges are its own highest filled and lowest empty levels of the same cell with nothing added. They can be tail states, and they and the film's own traps can lie on the miscoordinated atoms that a fast quench leaves. U is the level at which a charge gains an electron less that at which it loses one. It is given only at sites where every carrier is on or beside the defect, and the spin on the Ge changes in both steps with no bond between anions made or broken, so its mean needn't be the difference of the mean levels. A carrier counts as spread if under about half of it lies in a sphere of 15 atoms' volume. So small a cell can't hold a shallow, hydrogen-like state. A state with no unpaired electron is spin-restricted. Each method has its own state of each charge, which is the lowest that it found, except that one with a spread carrier has to be 0.7 eV lower to count, and one with a carrier trapped elsewhere 0.5 eV. Charges that weren't tried can be lower, as the film itself can trap further carriers. A bond is any contact within 0.45 Å of the covalent radii's sum that no third atom bridges at over 80°. Formation energies have the Fermi level at the method's own valence edge, and exchange atoms with Ge and ω-Ti. They leave out what the glass itself gained, where undoing the defect shows a gain. If the Ge held all the change, its formal valence would be the charge plus 4. An atom's spin or share is that in its Voronoi cell.", "charges_tried": ["+1", "0", "−1", "−2"], "site": "5 of 6", "place_angstrom": [9.2, 8.66, 4.8], "bonds_of_the_Ti_that_was_there_in_r2scan": "O at 1.89, O at 1.91, O at 1.91, O at 2.00, O at 2.03, O at 2.16 Å", "the_host_cells_atoms_by_number_of_bonds_in_r2scan": {"O": {"2": 16, "3": 49, "4": 7}, "Ti": {"5": 12, "6": 21, "7": 3}}, "structure_before_relaxing_made_from_the_r2scan_host": {"lattice_angstrom": [[10.598, 0.088, -0.123], [0.089, 10.547, -0.091], [-0.128, -0.089, 11.126]], "positions_angstrom": {"O1": [3.13, 9.48, 5.54], "O2": [3.75, 8.34, 9.42], "O3": [0.63, 1.91, 8.08], "O4": [7.34, 2.26, 3.4], "O5": [7.53, 2.37, 9.15], "O6": [6.27, 10.16, 5.37], "O7": [8.81, 9.53, 0.02], "O8": [8.12, 7.13, 4.63], "O9": [8.92, 0.26, 5.01], "O10": [9.63, 1.46, 10.42], "O11": [5.44, 4.07, 9.72], "O12": [1.95, 5.38, 2.14], "O13": [6.67, 7.08, 6.96], "O14": [5.39, 8.2, 3.67], "O15": [3.64, 4.04, 0.66], "O16": [0.79, 0.66, 3.8], "O17": [9.02, 5.43, 6.49], "O18": [6.1, 1.52, 6.97], "O19": [10.34, 7.64, 5.94], "O20": [7.91, 5.31, 10.35], "O21": [2.17, 3.1, 3.22], "O22": [5.11, 6.12, 11.08], "O23": [2.23, 6.89, 5.01], "O24": [5.13, 3.42, 3.04], "O25": [3.52, 4.98, 4.67], "O26": [7.21, 5.79, 2.03], "O27": [8.35, 9.03, 6.47], "O28": [0.64, 10.0, 6.58], "O29": [6.01, 10.56, 2.42], "O30": [3.5, 0.93, 7.66], "O31": [9.66, 4.08, 8.82], "O32": [0.9, 4.98, 6.38], "O33": [2.56, 6.31, 10.87], "O34": [4.18, 6.16, 2.51], "O35": [1.37, 2.35, 0.89], "O36": [4.38, 1.67, 1.07], "O37": [5.25, 1.43, 9.38], "O38": [9.12, 7.21, 8.45], "O39": [0.69, 5.95, 9.11], "O40": [3.6, 5.98, 8.48], "O41": [7.16, 1.04, 0.64], "O42": [3.0, 0.09, 2.86], "O43": [9.89, 7.13, 0.0], "O44": [0.43, 8.78, 4.14], "O45": [6.05, 5.76, 4.3], "O46": [0.76, 10.27, 1.14], "O47": [2.78, 3.23, 9.5], "O48": [1.81, 7.35, 7.38], "O49": [5.58, 9.85, 10.35], "O50": [8.08, 4.43, 4.51], "O51": [7.53, 10.13, 8.44], "O52": [6.28, 7.63, 9.26], "O53": [3.29, 3.84, 7.0], "O54": [4.33, 6.8, 6.23], "O55": [10.52, 4.6, 0.42], "O56": [8.95, 1.49, 7.19], "O57": [2.75, 0.55, 10.2], "O58": [6.61, 8.27, 1.22], "O59": [4.0, 8.55, 0.94], "O60": [9.91, 2.73, 2.27], "O61": [2.97, 8.24, 3.13], "O62": [1.12, 8.0, 1.58], "O63": [0.93, 8.61, 9.83], "O64": [8.27, 8.79, 3.0], "O65": [1.73, 1.91, 5.9], "O66": [6.5, 4.29, 7.0], "O67": [9.08, 0.44, 2.24], "O68": [4.9, 9.3, 7.54], "O69": [9.97, 2.68, 5.0], "O70": [6.81, 3.5, 1.24], "O71": [4.1, 1.34, 4.84], "O72": [-0.13, 4.94, 3.57], "Ti73": [7.53, 0.26, 6.55], "Ti74": [-0.62, 4.42, 5.19], "Ti75": [2.81, 5.58, 6.51], "Ti76": [0.62, 4.04, 2.14], "Ti77": [2.39, 1.54, 4.17], "Ti78": [2.83, 2.16, 11.14], "Ti79": [10.36, 1.41, 0.96], "Ti80": [6.63, 4.93, 0.08], "Ti81": [4.56, 0.14, 6.1], "Ti82": [7.0, 7.32, 3.13], "Ti83": [5.91, 1.85, 1.92], "Ti84": [4.88, 7.5, 7.9], "Ti85": [9.0, 1.65, 3.63], "Ti86": [9.77, 5.48, 10.18], "Ti87": [9.52, 2.36, 8.8], "Ti88": [4.16, 10.36, 9.14], "Ti89": [2.43, 2.4, 7.66], "Ti90": [1.58, 8.54, 5.8], "Ti91": [3.72, 4.79, 10.17], "Ti92": [6.8, 0.66, 9.95], "Ti93": [6.84, 4.29, 3.14], "Ti94": [7.78, 9.87, 1.47], "Ti95": [1.46, 9.57, 2.8], "Ti96": [2.67, 6.98, 1.54], "Ti97": [10.57, 8.75, 0.02], "Ti98": [10.46, 6.39, 7.28], "Ti99": [7.19, 5.58, 5.88], "Ti100": [4.5, 9.42, 2.48], "Ti101": [0.01, 1.09, 6.36], "Ti102": [2.07, 7.3, 9.3], "Ti103": [7.72, 8.19, 8.07], "Ti104": [3.97, 6.92, 4.31], "Ti105": [6.11, 2.94, 8.19], "Ti106": [3.55, 4.41, 2.94], "Ti107": [5.35, 7.99, 10.91], "Ge108": [9.2, 8.66, 4.8]}}, "gap_in_hse06_ev": 4.22, "gap_in_r2scan_ev": 2.98, "levels": [{"charges": "+1/0", "above_valence_edge_in_hse06_ev": 1.2, "below_conduction_edge_in_hse06_ev": 3.01, "above_valence_edge_in_r2scan_ev": 0.54, "notes_on_hse06": ["Here a carrier lies mainly on the film's atoms beyond the defect's first neighbours at charge +1, in a trap that the film has anyway or that the defect made."]}, {"charges": "0/−1", "above_valence_edge_in_hse06_ev": 3.56, "below_conduction_edge_in_hse06_ev": 0.65, "above_valence_edge_in_r2scan_ev": 2.88, "notes_on_hse06": ["Here a carrier lies mainly on the film's atoms beyond the defect's first neighbours at charge −1, in a trap that the film has anyway or that the defect made."]}, {"charges": "−1/−2", "above_valence_edge_in_hse06_ev": 3.77, "below_conduction_edge_in_hse06_ev": 0.44, "above_valence_edge_in_r2scan_ev": 3.08, "notes_on_hse06": ["Here a carrier lies mainly on the film's atoms beyond the defect's first neighbours at charge −1, in a trap that the film has anyway or that the defect made."]}], "vertical_levels": [{"from_charge": "−2", "to_charge": "−1", "above_valence_edge_in_hse06_ev": 2.18, "below_conduction_edge_in_hse06_ev": 2.04}], "states_in_hse06": [{"charge": "+1", "unpaired_electrons": 1, "carriers": "some trapped elsewhere in the film", "lowest_of_the_charges_tried_at_fermi_levels": "below 1.20 eV", "formation_energy_in_r2scan_ev": 4.67, "correction_included_in_hse06_ev": 0.0, "bonds_of_the_added_Ge": "O at 1.78, O at 1.84, O at 1.84, O at 1.87, O at 1.97 Å", "atoms_with_most_spin": [{"atom": "O23", "spin": 0.56, "from_the_added_atom_angstrom": 4.5, "bonds": "Ti at 1.99, Ti at 2.03, Ti at 2.10 Å"}, {"atom": "O54", "spin": 0.45, "from_the_added_atom_angstrom": 5.3, "bonds": "Ti at 1.95, Ti at 1.98, Ti at 2.14 Å"}], "other_minima": [{"uncorrected_energy_over_this_in_hse06_ev": 0.12, "unpaired_electrons": 1}, {"uncorrected_energy_over_this_in_hse06_ev": 0.65, "unpaired_electrons": 1}, {"uncorrected_energy_over_this_in_hse06_ev": 0.68, "unpaired_electrons": 1, "carriers": "on or beside the defect"}], "unpaired_electrons_tried_in_either_method": [1], "starts": {"HSE06": 5, "r²SCAN": 14}, "largest_force_ev_per_angstrom": 0.04, "relaxed_positions_of_atoms_that_moved_over_0.15_angstrom": {"O1": [3.2, 9.74, 5.58], "O2": [3.93, 8.15, 9.59], "O11": [5.35, 4.1, 9.59], "O16": [0.79, 0.51, 4.09], "O17": [9.13, 5.6, 6.36], "O19": [11.55, 7.45, 7.38], "O23": [2.51, 7.16, 5.59], "O25": [3.38, 5.07, 4.65], "O27": [8.58, 8.97, 6.42], "O31": [9.71, 4.19, 8.72], "O32": [1.0, 4.88, 6.48], "O38": [9.08, 7.05, 8.55], "O39": [0.7, 5.87, 9.42], "O40": [3.32, 6.07, 8.32], "O42": [2.88, -0.02, 2.94], "O43": [9.73, 7.09, 0.21], "O44": [0.12, 8.58, 4.28], "O46": [0.62, 10.2, 1.41], "O48": [2.51, 9.1, 8.13], "O53": [3.5, 3.72, 7.03], "O59": [4.04, 8.49, 1.07], "O61": [2.88, 8.12, 3.3], "O62": [1.12, 7.93, 1.72], "O63": [0.86, 8.55, 10.1], "O64": [8.12, 8.93, 3.02], "O67": [8.94, 0.53, 2.25], "Ti75": [2.85, 5.32, 6.54], "Ti80": [6.52, 4.83, -0.03], "Ti81": [4.67, 0.27, 6.11], "Ti86": [9.68, 5.52, 10.36], "Ti88": [3.99, 10.18, 9.11], "Ti90": [1.89, 8.88, 6.48], "Ti95": [1.31, 9.42, 3.07], "Ti97": [10.5, 8.69, 0.25], "Ti98": [10.49, 6.01, 7.65], "Ti102": [1.99, 7.47, 9.22], "Ge108": [9.01, 8.87, 4.63]}}, {"charge": "0", "unpaired_electrons": 0, "lowest_of_the_charges_tried_at_fermi_levels": "above 1.20 eV and below 3.56 eV", "formation_energy_in_r2scan_ev": 5.21, "bonds_of_the_added_Ge": "O at 1.77, O at 1.82, O at 1.83, O at 1.87, O at 1.97 Å", "other_minima": [{"uncorrected_energy_over_this_in_hse06_ev": 0.12, "unpaired_electrons": 0}], "unpaired_electrons_tried_in_either_method": [0], "starts": {"HSE06": 3, "r²SCAN": 12}, "largest_force_ev_per_angstrom": 0.014, "relaxed_positions_of_atoms_that_moved_over_0.15_angstrom": {"O1": [3.32, 9.55, 5.57], "O2": [3.97, 8.15, 9.6], "O6": [6.38, 10.1, 5.47], "O10": [9.75, 1.55, 10.37], "O16": [0.79, 0.51, 4.11], "O17": [9.08, 5.59, 6.37], "O19": [11.91, 7.1, 7.37], "O20": [7.92, 5.13, 10.33], "O23": [2.18, 7.12, 5.3], "O25": [3.37, 5.13, 4.72], "O27": [8.6, 8.95, 6.4], "O28": [0.59, 9.91, 6.46], "O29": [5.87, 10.6, 2.37], "O31": [9.77, 4.18, 8.66], "O32": [0.85, 4.78, 6.44], "O38": [9.19, 7.08, 8.48], "O39": [0.7, 5.84, 9.48], "O40": [3.45, 6.02, 8.45], "O43": [9.69, 7.1, 0.23], "O44": [-0.01, 8.62, 4.08], "O46": [0.62, 10.22, 1.34], "O48": [2.52, 9.03, 8.12], "O52": [6.45, 7.63, 9.28], "O55": [10.46, 4.52, 0.53], "O61": [2.84, 8.23, 3.23], "O63": [0.82, 8.51, 10.03], "O64": [7.98, 8.97, 3.06], "O68": [5.05, 9.26, 7.57], "Ti81": [4.7, 0.2, 6.12], "Ti86": [9.73, 5.52, 10.41], "Ti88": [3.98, 10.16, 9.08], "Ti90": [1.96, 8.72, 6.42], "Ti95": [1.26, 9.42, 3.01], "Ti97": [10.49, 8.7, 0.19], "Ti98": [10.47, 5.81, 7.68], "Ti101": [0.09, 1.06, 6.22], "Ti103": [7.87, 8.11, 8.0], "Ti104": [3.84, 7.02, 4.41], "Ge108": [8.95, 8.87, 4.61]}}, {"charge": "−1", "unpaired_electrons": 1, "carriers": "some trapped elsewhere in the film", "lowest_of_the_charges_tried_at_fermi_levels": "above 3.56 eV and below 3.77 eV", "formation_energy_in_r2scan_ev": 8.09, "correction_included_in_hse06_ev": 0.05, "bonds_of_the_added_Ge": "O at 1.77, O at 1.83, O at 1.83, O at 1.87, O at 1.95 Å", "atoms_with_most_spin": [{"atom": "Ti75", "spin": 0.79, "from_the_added_atom_angstrom": 5.7, "bonds": "O at 2.02, O at 2.06, O at 2.09, O at 2.10, O at 2.11, O at 2.11, O at 2.25 Å"}], "other_minima": [{"uncorrected_energy_over_this_in_hse06_ev": 0.15, "unpaired_electrons": 1}], "unpaired_electrons_tried_in_either_method": [1], "starts": {"HSE06": 3, "r²SCAN": 19}, "largest_force_ev_per_angstrom": 0.027, "relaxed_positions_of_atoms_that_moved_over_0.15_angstrom": {"O1": [3.31, 9.56, 5.57], "O2": [3.96, 8.18, 9.62], "O6": [6.38, 10.09, 5.47], "O16": [0.79, 0.52, 4.1], "O17": [9.09, 5.6, 6.36], "O19": [11.84, 7.14, 7.37], "O20": [7.91, 5.14, 10.34], "O23": [2.17, 7.14, 5.31], "O25": [3.35, 5.1, 4.66], "O27": [8.61, 8.95, 6.41], "O31": [9.75, 4.19, 8.67], "O32": [0.81, 4.72, 6.44], "O38": [9.18, 7.05, 8.51], "O39": [0.72, 5.83, 9.48], "O42": [2.85, 0.05, 2.88], "O43": [9.7, 7.1, 0.22], "O44": [-0.01, 8.63, 4.09], "O46": [0.62, 10.22, 1.33], "O48": [2.53, 9.01, 8.12], "O52": [6.45, 7.63, 9.28], "O53": [3.42, 3.78, 7.05], "O55": [10.44, 4.52, 0.53], "O61": [2.84, 8.23, 3.23], "O63": [0.83, 8.51, 10.04], "O64": [7.99, 8.96, 3.06], "O68": [5.06, 9.27, 7.58], "Ti86": [9.73, 5.53, 10.4], "Ti88": [3.99, 10.17, 9.08], "Ti90": [1.95, 8.73, 6.42], "Ti95": [1.27, 9.43, 3.02], "Ti97": [10.5, 8.7, 0.19], "Ti98": [10.5, 5.8, 7.67], "Ti103": [7.88, 8.1, 8.02], "Ti104": [3.83, 6.99, 4.44], "Ge108": [8.94, 8.87, 4.61]}}, {"charge": "−2", "unpaired_electrons": 0, "carriers": "on or beside the defect", "lowest_of_the_charges_tried_at_fermi_levels": "above 3.77 eV", "formation_energy_in_r2scan_ev": 11.17, "correction_included_in_hse06_ev": 0.17, "bonds_of_the_added_Ge": "O at 1.91, O at 1.95, O at 1.98 Å", "other_minima": [{"uncorrected_energy_over_this_in_hse06_ev": 0.01, "unpaired_electrons": 2, "carriers": "some away from the defect"}, {"uncorrected_energy_over_this_in_hse06_ev": 0.11, "unpaired_electrons": 2, "carriers": "some trapped elsewhere in the film"}, {"uncorrected_energy_over_this_in_hse06_ev": 0.59, "unpaired_electrons": 0, "carriers": "some trapped elsewhere in the film"}], "unpaired_electrons_tried_in_either_method": [0, 2], "starts": {"HSE06": 4, "r²SCAN": 32}, "largest_force_ev_per_angstrom": 0.031, "relaxed_positions_of_atoms_that_moved_over_0.15_angstrom": {"O9": [8.81, 0.64, 5.17], "O16": [0.89, 0.66, 3.65], "O42": [3.17, 0.02, 2.89], "O44": [0.86, 8.78, 4.15], "O45": [5.99, 5.62, 4.33], "O56": [8.98, 1.46, 7.38], "O58": [6.27, 8.49, 1.21], "O59": [3.85, 8.54, 0.86], "O61": [3.12, 8.16, 3.09], "O64": [8.28, 8.47, 2.58], "Ti95": [1.64, 9.54, 2.76], "Ti100": [4.65, 9.29, 2.39], "Ti107": [5.17, 8.03, 10.82]}}]}